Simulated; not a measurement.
{"formula": "Ba5In4Te4S7", "space_group": "Imm2", "property": "an insulator's quasiparticle gap, as photoemission measures it", "method": {"name": "G₀W₀, starting from the crystal as relaxed in r²SCAN+rVV10", "program": "dft", "settings": {"start": "r²SCAN"}, "as_run": ["G₀W₀ from r²SCAN, by the DFT code, on the structure that r²SCAN+rVV10 relaxed in the DFT code, with the screening's full dependence on frequency and without spin–orbit coupling or phonons."], "by_quantity": ["band gap, least direct gap: G₀W₀ from r²SCAN"], "in_general": "One step of many-body perturbation theory corrects a starting functional's band edges for screened exchange and correlation. Excitons, phonons and spin–orbit coupling, which usually lower absorption edges, are left out. Started from r²SCAN it averaged 0.1 eV above 24 simple solids' measured gaps, and started from HSE06 0.3, scattering by 0.2. From r²SCAN, shallow filled d levels left gaps too narrow, by 1.4 eV in CuCl and 0.5 in ZnO, probably partly because our basis is incomplete. The DFT code calculates the quasiparticle levels. Our own scripts extrapolate them in plane waves and k-points, interpolate the corrections onto the crystal's denser bands, and for heavy atoms may estimate spin–orbit coupling from its effect in r²SCAN."}, "notes": ["G₀W₀ from r²SCAN, by the DFT code, on the structure that r²SCAN+rVV10 relaxed in the DFT code, with the screening's full dependence on frequency and without spin–orbit coupling or phonons."], "caution": "Some of these results are doubtful; see the notes after them.", "structure": {"cell": {"a": 4.391, "b": 39.104, "c": 7.361}, "sites": [["Ba", "2a", 0, 0, 0], ["Ba", "4d", 0, 0.1134, 0.1506], ["Ba", "4d", 0, 0.1846, 0.6505], ["In", "4d", 0, 0.302, 0.6298], ["In", "4d", 0, 0.4458, 0.0092], ["Te", "4d", 0, 0.0893, 0.6524], ["Te", "4d", 0, 0.2407, 0.0633], ["S", "2b", 0, 0.5, 0.1831], ["S", "4d", 0, 0.3418, 0.8835], ["S", "4d", 0, 0.3474, 0.3977], ["S", "4d", 0, 0.4476, 0.6744]], "relaxed_in": "r²SCAN+rVV10", "starting_structure": "a measured one from the Crystallography Open Database"}, "values": {"band_gap_by_G₀W₀_from_r²SCAN_in_eV": 2.57, "least_direct_gap_by_G₀W₀_from_r²SCAN_in_eV": 2.58, "excess_of_the_least_direct_gap_over_the_band_gap_by_G₀W₀_from_r²SCAN_in_eV": 0}, "notes_on_the_results": {"notes": ["Band gap by G₀W₀: 2.57 eV, direct, at Γ.", "In r²SCAN without rVV10, G₀W₀'s two edge states lie 1.68 eV apart. With bare exact exchange in place of r²SCAN's exchange and correlation they would lie 7.3 eV apart, so screening takes back 4.7 eV. The quasiparticles' weights Z are 0.78 at the top and 0.80 at the bottom.", "Convergence: 15 k-points, with the screening and the empty bands cut off at 100 eV, give an unconverged 2.47 eV. Extrapolating the mesh, from 9 and 15 points, changes that by +0.06 eV. Extrapolating the basis, by runs with harder PAW files and cutoffs of up to 260 eV on a coarser mesh, and by a remainder that is fitted to higher cutoffs in small cells, changes it by +0.04 eV. An edge lies between the mesh's points, where the correction is interpolated. The numerical error is about ±0.07 eV, mostly from the k-mesh.", "Spin–orbit coupling narrows r²SCAN's gap by 0.07 eV, and with its effect on each edge G₀W₀ would give about 2.51 eV."], "on_the_method": {"caveats": ["An edge lies between the mesh's points, where the correction is interpolated. The numerical error is about ±0.07 eV, mostly from the k-mesh."], "uncertainty_of_the_calculation": {"band gap": "0.07 eV"}}}, "run_times": {"this_calculation": ["G₀W₀@r²SCAN quasiparticle energies with their ground state, 3 runs (20 atoms): from 67 s (9 k-points, 1,539 bands, 100 eV screening cutoff) to 8.9 min (3 k-points, 3,162 bands, 165 eV screening cutoff) on 16 vCPUs (AMD EPYC), summing to 11 min.", "G₀W₀@r²SCAN quasiparticle energies with their ground state, 2 runs (20 atoms): 77 s (15 k-points, 1,539 bands, 100 eV screening cutoff) and 6.2 min (3 k-points, 6,136 bands, 260 eV screening cutoff) on 60 vCPUs (AMD EPYC).", "G₀W₀@r²SCAN quasiparticle energies with their ground state (20 atoms, 3 k-points, 1,539 bands, 100 eV screening cutoff): 1.9 min on 4 vCPUs (Intel Xeon).", "r²SCAN+rVV10 single point with band energies (20 atoms, 36 k-points, bands at 5 k-points): 13 s on 16 vCPUs (AMD EPYC).", "r²SCAN+rVV10 single point with band energies (20 atoms, 36 k-points, bands at 1 k-point): 66 s on 4 vCPUs (Intel Xeon).", "r²SCAN single point (20 atoms, 36 k-points): 30 s on 4 vCPUs (AMD EPYC).", "r²SCAN single point (20 atoms, 80 k-points): 15 s on 16 vCPUs (AMD EPYC).", "r²SCAN single point with band energies (20 atoms, 36 k-points, bands at 38 k-points): 33 s on 16 vCPUs (AMD EPYC).", "r²SCAN single point with band energies, 2 runs (20 atoms, 36 k-points): 46 s (bands at 8 k-points) and 62 s (bands at 1 k-point) on 4 vCPUs.", "r²SCAN+SOC single point with band energies (20 atoms, 36 k-points, with a search for the band edges over many further k-points): 48 s on 16 vCPUs (AMD EPYC).", "Together these used 11 vCPU-hours."]}}